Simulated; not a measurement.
{"formula": "Pd8Sn2Te", "space_group": "I4/mmm", "property": "plasma frequency and Fermi velocity", "method": {"name": "r²SCAN", "program": "The DFT code and BoltzTraP2 26.3.1", "known_error": "In our tests on 28 metals, its plasma frequencies missed the measured ones by 13% in the median and were mostly too high, most of all in the magnets Fe and FeSn, at 1.7 and 2.6 times the measured."}, "notes": ["BoltzTraP2 interpolated the bands from 684 irreducible k-points. The sums over the Fermi surface are at 300 K, without spin–orbit coupling. The plasma frequency is Drude's, unscreened. All electrons are taken to have one mean free path λ, which isn't calculated. Correlations that make electrons heavier are left out."], "values": {"plasma_frequency_eV": 4.49, "rms_fermi_velocity_1e5_m_per_s": 5.77, "resistivity_times_mean_free_path_1e-16_ohm_m2": 15.6, "lowest_plasma_frequency_eV": 4.21, "highest_plasma_frequency_eV": 5.02, "resistivity_times_mean_free_path_along_best_axis_1e-16_ohm_m2": 14.2, "resistivity_times_mean_free_path_along_worst_axis_1e-16_ohm_m2": 16.4}, "structure": {"cell": {"a": 4.05, "c": 22.823}, "sites": [["Pd", "4d", 0, 0.5, 0.25], ["Pd", "4e", 0, 0, 0.1622], ["Pd", "8g", 0, 0.5, 0.0777], ["Sn", "4e", 0, 0, 0.3335], ["Te", "2a", 0, 0, 0]], "relaxed_in": "r²SCAN", "starting_structure": "a calculated one from the Alexandria database"}, "ground_state": {"method": "r²SCAN", "program": "dft", "energy_above_hull_meV_per_atom": 26, "magnetic_order": "none"}, "notes_on_the_results": {"notes": ["The plasma frequency is 4.21 eV in the ab plane and 5.02 along c, with a root mean square of 4.49. On their own k-mesh, these sums have 0.40 states per eV and atom at the Fermi level.", "The resistivity times λ is 16.4 × 10⁻¹⁶ Ω m² in the ab plane and 14.2 along c, with a harmonic mean of 15.6."]}, "run_times": {"this_property": ["r²SCAN single point with band energies (11 atoms, 256 k-points, bands at 51 k-points): 39 s on 4 vCPUs (Intel Xeon).", "r²SCAN single point with band energies, 6 runs (11 atoms, 256 k-points): from 9 s (bands at 106 k-points) to 35 s (bands at 684 k-points) on 16 vCPUs (AMD EPYC), summing to 1.8 min.", "BoltzTraP2, band interpolation and Boltzmann transport, 4 runs (11 atoms, 7 bands): from 9 s (51 irreducible k-points) to 10 s (684 irreducible k-points) on 4 vCPUs (AMD EPYC), summing to 37 s.", "Together these used 34 vCPU-minutes."]}}